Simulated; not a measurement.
{"formula": "Ba8BiSb3Br4", "space_group": "R-3m", "property": "Mössbauer parameters", "of": {"nucleus": "121Sb"}, "method": {"name": "r²SCAN+rVV10", "program": "dft", "known_error": "In our tests its isomer shifts missed 16 measured ones by 0.5 mm/s on average, and its quadrupole couplings missed 83 measured ones of various elements, three of them Sb's, by 10% in the median."}, "notes": ["The parameters are for atoms at rest. Velocities are for the γ ray of 37.13 keV. The coupling is eQVzz, for the ground level's tabulated quadrupole moment Q of −543 mb (Stone, IAEA, INDC(NDS)-0833, 2021).", "The isomer shift is against InSb, from the density at the nucleus by a straight line that is fitted to the measured shifts of 16 sites. In our tests that line put InSb itself at +0.47 mm/s, and not at zero. How well it ranks similar crystals hasn't been tested.", "Spin–orbit coupling is left out, which can move the gradients at and beside Bi and Sb. In our tests it moved some heavy elements' by next to nothing, and Bi's in Bi₂Se₃ by over half.", "The remaining notes are on the crystal's structure and ground state.", "The ground state's two gaps alone don't show whether spin–orbit coupling has inverted the bands.", "Without spin–orbit coupling, the gap in r²SCAN+rVV10 of a compound of Pb, Bi or Po can be far wider than the real one, as it is in PbTe and Bi₂Te₃.", "With spin–orbit coupling a gap in r²SCAN+rVV10 is usually too narrow, unless the bands are inverted, so it needn't be nearer the real one than the gap without."], "structure": {"cell": {"a": 10.035, "c": 22.983}, "sites": [["Ba", "6c", 0, 0, 0.2546], ["Ba", "18h", 0.1656, 0.8344, 0.5876], ["Bi", "3a", 0, 0, 0], ["Sb", "9e", 0.5, 0, 0], ["Br", "3b", 0, 0, 0.5], ["Br", "9d", 0.5, 0, 0.5]], "relaxed_in": "r²SCAN+rVV10", "starting_structure": "a calculated one from the Alexandria database"}, "values": {"sites": {"Sb": {"isomer_shift_mm_per_s": 1.16, "quadrupole_coupling_mm_per_s": -2.54, "Vzz_1e21_V_per_m2": 5.78, "asymmetry": 0.05, "Vzz_axis": "along c"}}}, "ground_state": {"method": "r²SCAN+rVV10", "program": "dft", "energy_above_hull_meV_per_atom": 34, "magnetic_order": "none"}, "notes_on_the_results": {"notes": ["By Löwdin's projections, Sb's valence shell holds 1.52 s and 4.05 p electrons, of which the p orbital along the axis of Vzz holds 1.36 electrons, and the two across it 1.35 each on average. These counts move charge from anions to cations, so they compare only between sites with like neighbours, and to about 0.03 electron. In our tests an imbalance of under 0.2 electron followed the gradient poorly. In a few test crystals an s electron was worth about −19 mm/s of shift, and a p electron +1."]}, "run_times": {"this_property": ["r²SCAN+rVV10 single point with electric field gradients (16 atoms, 4×4×4 k-mesh): 16 s on 4 vCPUs (AMD EPYC).", "r²SCAN+rVV10 single point (16 atoms, 4×4×4 k-mesh): 58 s on 4 vCPUs (Intel Xeon).", "Together these used 4.9 vCPU-minutes."]}}